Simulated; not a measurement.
{"formula": "NpBi", "space_group": "Fm-3m", "property": "magnetic ground state among collinear orders", "method": {"name": "r²SCAN+rVV10", "program": "dft", "known_error": "On compounds of Ce, Yb and the actinides in our tests, it told rightly whether a magnet has a net moment or is an antiferromagnet in 29 of 41, and gave moments to 30 of 43 that have no magnetic order."}, "notes": ["The moments are spins alone, and a site's is that within a sphere whose radius is about 0.4 of its atom's shortest bond.", "The values with spin–orbit coupling rest on a further run, with no atom moved and the spins started along c. All the others leave it out.", "The polarisation is averaged over about 0.1 eV.", "A partly filled 5f shell has several states in r²SCAN, and a calculation can end in one that is up to 0.1 eV per atom above the lowest, with another gap and another ranking of the magnetic orders. In our tests, r²SCAN's volumes for metals with moments on uranium, plutonium or americium ran from 6% too small to 15% too large.", "The moments on neptunium are the spins alone, without the orbital moment, which opposes the spin and is usually as large or larger. The real moments on neptunium, and their order, may be quite different, and in many such metals they vanish.", "r²SCAN+rVV10 can give a metal moments that are too large, or that the real one lacks, and can choose the wrong order."], "caution": "Some of these results are doubtful; see the notes after them.", "structure": {"cell": {"a": 6.447}, "sites": [["Np", "4a", 0, 0, 0], ["Bi", "4b", 0.5, 0.5, 0.5]], "relaxed_in": "r²SCAN+rVV10", "starting_structure": "a calculated one from the Materials Project"}, "values": {"magnetic_order": "ferromagnetic", "kind_of_order_is_decided_in_this_method": false, "net_moment_μB_per_formula_unit": 3.99, "magnetisation_T": 0.69, "site_moments_μB": {"Np": 3.84, "Bi": -0.11}, "spin_polarisation_at_fermi_level_percent": 68, "with_spin_orbit": {"sizes_of_spin_moments_μB": {"Np": 3.7}, "net_spin_moment_μB_per_formula_unit": 3.87}, "without_it_on_the_same_k_points": {"sizes_of_spin_moments_μB": {"Np": 3.84}, "net_spin_moment_μB_per_formula_unit": 3.99}, "list_of_orders_from_another_structure_or_filling": [{"order": "spins opposed in 2/3 of the Np–Np pairs at 4.52 Å and 1/3 at 6.39 Å", "energy_meV_per_magnetic_atom": -296}, {"order": "spins opposed in 2/3 of the Np–Np pairs at 4.52 Å and none at 6.39 Å", "energy_meV_per_magnetic_atom": -288}, {"order": "spins opposed in half of the Np–Np pairs at 4.52 Å and all at 6.39 Å", "energy_meV_per_magnetic_atom": -35}, {"order": "parallel spins", "energy_meV_per_magnetic_atom": 0}]}, "measured": ["The measured magnetic order is antiferromagnetic, in a triple-k type-I pattern, by inelastic neutron scattering, on a single crystal, at low temperature (Bourdarot et al., Physical Review B, 1997).", "The measured ordered moment of its Np atoms is 2.42 μB (Burlet et al., Physica B: Condensed Matter, 1992). In Np the orbital moment opposes the spin and is often the larger, so the measured moment can't be compared with a calculated spin, and any nearness of the two is chance.", "A real order can be non-collinear, or repeat over a longer distance than any of the few arrangements that are calculated.", "An ordered moment that is measured by neutrons includes the orbital part, and in an antiferromagnet is lowered by zero-point fluctuations of the spins, while a calculated one is the spin within a sphere.", "Measured: ordered moment 2.48 μB (for Np, neutron diffraction)."], "ground_state": {"method": "r²SCAN+rVV10", "program": "dft", "energy_above_hull_meV_per_atom": 0}, "notes_on_the_results": {"notes": ["By their coarse meshes of k-points, the list's energies can be several meV off.", "The magnetic order is undecided, since an order that lay near or below parallel spins in rougher runs has no final run on this structure. The values are for the lowest that has one.", "This is the lowest state found from four collinear starts. The list's distances and energies, per Np, are from rougher runs with fewer k-points, on the structure to which parallel spins first relaxed. With the two compared states relaxed and with the full k-points, the best other state lies 24 meV per Np higher.", "Parallel spins gain 330 meV per Np by a distortion that changes the crystal's symmetry, to which an opposed order led. Much of that gain may come from another filling of the f orbitals, and not from the atoms' moves.", "A distortion to a lower symmetry strains the crystal by up to 0.2%, which is averaged out in the structure that is given.", "Another order, which lay 35 meV per Np below parallel spins in the rougher runs, has no final run on this state's structure. So their lead may be smaller.", "The list is from before parallel spins gained 330 meV per Np, so its differences hold much of that gain, and aren't couplings of the spins.", "It isn't a half-metal: the minority spin has a gap of 0.15 eV, but the Fermi level lies 0.17 eV above it. DFT can miss strong correlation in the 5f bands of neptunium, so the real states at the Fermi level may be quite different."]}}